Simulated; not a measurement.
{"formula": "CsLiCrO4", "space_group": "P2_1/c", "property": "orbital make-up of the electronic states", "method": {"name": "r²SCAN, with Löwdin's projections of the states", "program": "our DFT code", "known_error": "In our tests on 61 crystals, our DFT code and VASP agreed within 0.05 eV on a centre and 1 point on a share nine times in ten, but another choice of orbitals often changes a share by 10 to 60% of itself, and typically moves a centre by 0.1 eV, or by 0.3 for an early metal's d and 0.7 for a metal's p."}, "notes": ["Our DFT code projects the states on free atoms' orbitals, made orthogonal by Löwdin's method, and our own script averages over energy, so counts and shares are approximate.", "A shell's centre is the mean energy of the middle 80% of its filled states, over all its element's atoms, and its marks are the means around their 10% and 90% points. Its count includes its share of the bonds, so a formally empty shell has one too.", "What a shell has below the lowest energy that is counted, as in the 2s bands of N, O and F, is left out, so its count can be short.", "Energies are from the valence-band top, and states are counted down to −12 eV, or −17 for Cs 5p. A shell may have gaps between its marks, so its centre is a mean and needn't be a level. Weight in a distant band can pull a mark far out, and the centre too.", "The shares of the highest filled and the lowest empty state are means over any states that are degenerate with them. Those within 0.3 eV can differ, since a flatter band nearby can outweigh that state.", "The rest of the states lies in shells that aren't named, such as most elements' outer s, or in no orbital, as between the atoms. Most metals' empty p shells aren't projected on, so their neighbours' counts and shares take in part of that weight.", "The empty d shell of Cs isn't projected on, so the other atoms' shares take in part of that weight.", "These states are calculated without spin–orbit coupling, which would split Cs 5p.", "The remaining notes are on the crystal's structure and ground state.", "In a chromate or an alkali metal's vanadate, the gap in r²SCAN can be too wide, as four were by 15 to 23% in our tests."], "structure": {"cell": {"a": 5.593, "b": 9.068, "c": 11.186, "beta": 120.21}, "sites": [["Cs", "4e", 0.0466, -0.0015, 0.274], ["Li", "4e", 0.3518, 0.1865, 0.0909], ["Cr", "4e", 0.3153, 0.7062, 0.5722], ["O", "4e", 0.0058, 0.7438, 0.949], ["O", "4e", 0.3334, 0.5264, 0.5793], ["O", "4e", 0.3699, 0.7293, 0.221], ["O", "4e", 0.4531, 0.2286, 0.4632]], "relaxed_in": "r²SCAN", "starting_structure": "a calculated one from the Materials Project"}, "values": {"filled_shells": {"Cs 5p": {"electrons_per_atom": 5.9, "centre_eV": -5.83, "lower_mark_eV": -6.0, "upper_mark_eV": -5.0}, "Cr 3d": {"electrons_per_atom": 3.9, "centre_eV": -3.3, "lower_mark_eV": -3.7, "upper_mark_eV": -2.9}, "O 2p": {"electrons_per_atom": 4.8, "centre_eV": -1.7, "lower_mark_eV": -3.5, "upper_mark_eV": -0.2}}, "shares_within_0.3_eV_of_the_valence_band_top_percent": {"O 2p": 98, "the rest": 2}, "shares_within_0.3_eV_of_the_conduction_band_bottom_percent": {"Cr 3d": 53, "O 2p": 40, "the rest": 7}, "shares_of_the_highest_filled_state_percent": {"O 2p": 98, "the rest": 2}, "shares_of_the_lowest_empty_state_percent": {"Cr 3d": 53, "O 2p": 38, "the rest": 9}}, "ground_state": {"method": "r²SCAN", "program": "our DFT code", "energy_above_hull_meV_per_atom": 0, "magnetic_order": "none"}, "notes_on_the_results": {"notes": ["The highest energy at which Cs 5p holds most of the states is −5.60 eV, and the next band begins 1.80 eV above that."]}, "run_times": {"this_property": ["Our DFT code, r²SCAN single point with density of states (28 atoms, 45 k-points, 360-point k-mesh for the density of states): 53 s on 16 vCPUs (AMD EPYC)."]}}